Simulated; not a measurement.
{"material": "amorphous Si₆₅Sc₂₅Ta₁₀ oxide", "family": "silicate, aluminate and oxynitride glasses", "design": {"Al": 0, "Mg": 0, "Sr": 0, "La": 0, "Y": 0, "Sc": 25, "Ta": 10, "Ti": 0, "nitrogen": 0}, "nominal_atomic_percent": {"Si": 22.22, "Sc": 8.55, "Ta": 3.42, "O": 65.81}, "method": "A learned potential (a NEP fitted to r²SCAN) cooled 16 melts of about 401 atoms from 3890 K at 7 K/ps in LAMMPS. Anions were kept from pairing in the melts, and any percentage of N in the name is of the anions. The densities and neighbours are the potential's, at 300 K, over the 16 that stayed amorphous. The mean coordination counts the anions around a cation, which lie within 2.75 Å of Sc, 2.1 Å of Si and 2.6 Å of Ta. The neighbours are counted in the same way. The rest are means over small cells, which the potential quenched faster. r²SCAN in the DFT code relaxed the atoms without spin, in a cell whose volume the potential had set, and HSE06 was run on the result. A gap lies between a cell's highest filled and lowest empty levels at Γ, so tail and defect states count. The formation energy is from the elements' crystals and O₂ and N₂ molecules, with no correction. The quench is many orders of magnitude faster than any real melt's, and the glass has no hydrogen or pores, so a deposited film may be denser or lighter. This composition may crystallise or unmix when it is really melted.", "check_against_measurements": {"summary": "This method's density was compared with 56 measurements on bulk silicate, aluminate and oxynitride glasses, of which 23 were new after the potential's last refit. It was 4% low on average and 11% low at worst, in the only glass with Ta, and a change between two glasses was off by 3.7% (root mean square). Only one glass had Ti, and every one with nitrogen also had Mg, Sr, Sc, Y or La. The number density is the same quantity over the known mean mass, so it has the same errors. No deposited film was compared, and nor was any gap, formation energy or coordination number.", "properties": {"density": {"bar": "met", "least_change_taken_as_resolved": "8%"}, "number density": {"bar": "met", "least_change_taken_as_resolved": "8%"}}}, "density_g_per_cm3": {"mean": 3.083, "standard_error": 0.016}, "atoms_per_nm3": {"mean": 69.229, "standard_error": 0.335}, "mean_coordination": {"mean": 4.504, "standard_error": 0.01}, "formation_energy_ev_per_atom": {"mean": -3.067, "standard_error": 0.003}, "r2scan_gap_ev": {"mean": 4.007, "standard_error": 0.078}, "hse06_gap_ev": {"mean": 5.213, "standard_error": 0.067}, "each_glass_density_g_per_cm3": [3.009, 3.083, 3.2, 3.072, 3.129, 3.142, 3.088, 3.059, 3.1, 2.949, 3.153, 3.026, 3.042, 3.114, 3.031, 3.129], "neighbours": {"Sc": {"O": {"number": 5.473, "distance_angstrom": 2.145}}, "Si": {"O": {"number": 4.004, "distance_angstrom": 1.629}}, "Ta": {"O": {"number": 5.332, "distance_angstrom": 1.975}}}, "small_cells": {"asked": 6, "relaxed": 6, "with_hse06": 6, "whose_relaxation_ended_early": 0, "with_crystalline_order": 0}, "run_times": ["a learned potential's quench at 7 K/ps in LAMMPS, 4 melts to a run, 4 runs (400 to 401 atoms): 4,106 to 4,189 s each on 4 vCPUs (AMD EPYC).", "a learned potential's quench of 6 small cells in LAMMPS (82 atoms): 161 s on 4 vCPUs (Intel Xeon).", "r²SCAN relaxation, 6 runs (82 atoms): 61 to 133 s each on 16 vCPUs (Intel Xeon).", "r²SCAN single point, 6 runs (82 atoms): 11 to 18 s each on 16 vCPUs (Intel Xeon).", "HSE06 single point, 6 runs (82 atoms): 25 to 54 s each on 16 vCPUs (Intel Xeon)."]}